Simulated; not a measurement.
{"formula": "Gd2Zr2O7", "space_group": "C2/m", "property": "electronic permittivity and Born charges", "method": {"name": "HSE06 perturbation theory, with the ions held, on the structure from r²SCAN, in its magnetic order", "program": "dft", "known_error": "In our tests of HSE06 on 15 magnetic insulators, beside four in which it gave no value or didn't finish, the electronic permittivity was typically 6% from the measured one, and no crystal's mean error was much over 10%, except in two compounds of Eu, whose values were 20 and 51% too high."}, "notes": ["The indices and the reflectance, at normal incidence, hold well below the gap and above the vibrations, and the polarisability is by Clausius and Mossotti's relation. A single permittivity is a mean over directions, and the single index and the reflectance follow from the mean electronic permittivity. The principal indices are listed lowest first, and the birefringence is their spread.", "Tensors have x along a and y in the plane of a and b, and a Born tensor is that of the atom at its site's listed position, with a row for each direction of the field. An element's sites are numbered in the structure's order.", "The structure's stability wasn't tested in HSE06.", "The remaining notes are on the crystal's structure and ground state.", "The gap in r²SCAN is typically 20 to 30% too narrow, by our tests.", "r²SCAN can choose the wrong magnetic order, or give one to a crystal that really has none."], "caution": "The crystal's structure or ground state is in some doubt; see the notes after the results.", "structure": {"cell": {"a": 7.002, "b": 9.578, "c": 5.59, "beta": 99.97}, "sites": [["Gd", "4g", 0, 0.3083, 0], ["Zr", "4i", 0.256, 0, 0.4012], ["O", "2c", 0, 0, 0.5], ["O", "4i", 0.4423, 0, 0.7279], ["O", "8j", 0.2327, 0.1719, 0.2023]], "relaxed_in": "r²SCAN", "starting_structure": "a calculated one from the Alexandria database"}, "values": {"electronic_permittivity": 3.42, "refractive_index": 1.85, "principal_refractive_indices": [1.826, 1.835, 1.885], "birefringence": 0.059, "reflectance_below_the_gap": 0.089, "electronic_polarisability_Å3_per_formula_unit": 19.7, "electronic_permittivity_tensor": [[3.55, 0, -0.02], [0, 3.37, 0], [-0.02, 0, 3.34]], "born_charges_e": [{"site": "Gd", "mean": 3.85, "tensor": [[4.07, 0, 0.05], [0, 3.84, 0], [0.07, 0, 3.66]]}, {"site": "Zr", "mean": 4.61, "tensor": [[5.27, 0, -0.27], [0, 4.2, 0], [-0.3, 0, 4.34]]}, {"site": "O1", "mean": -2.56, "tensor": [[-5.12, 0, 1.16], [0, -1.08, 0], [1.44, 0, -1.49]]}, {"site": "O2", "mean": -2.45, "tensor": [[-2.31, 0, -0.62], [0, -1.94, 0], [-0.52, 0, -3.09]]}, {"site": "O3", "mean": -2.37, "tensor": [[-2.24, 0.31, 0.13], [0.42, -2.78, 1.34], [0.02, 1.3, -2.08]]}]}, "ground_state": {"method": "r²SCAN", "program": "dft", "energy_above_hull_meV_per_atom": 117, "magnetic_order": "antiferromagnetic"}, "notes_on_the_results": {"notes": ["The remaining notes are on the crystal's structure and ground state.", "Another structure of this formula, one from the Materials Project in space group Fd-3m, lies 99 meV per atom below the crystal."]}, "run_times": {"this_property": ["HSE06 single point (11 atoms, 18 k-points, spin-polarised): 18 s on 16 vCPUs (AMD EPYC).", "HSE06 DFPT permittivity and Born charges with their ground state (11 atoms, 18 k-points, further k-points of its own for the field's response, spin-polarised): 6.3 min on 16 vCPUs (Intel Xeon).", "Together these used 1.8 vCPU-hours."]}}